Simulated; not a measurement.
{"formula": "V2NiRu", "space_group": "P4/mmm", "property": "magnetic moments under pressure", "method": {"name": "r²SCAN, from cells of slightly less and more volume with the shape and atoms relaxed, at 0 K", "program": "dft", "known_error": "In our tests of r²SCAN on three strongly magnetic metals, the net moment's fall with pressure was within 12% of the measured one in two of them, but three times too small in YFe₂, and in 29 crystals whose d ln m/d ln V was 1 or more, another meta-GGA found no magnetic order in half, and typically differed by a factor of two in the rest."}, "caution": "The crystal's structure or ground state is in some doubt; see the notes after the results.", "values": {"log_moment_slope_with_log_volume": 9.7, "hydrostatic_bulk_modulus_GPa": 215}, "structure": {"cell": {"a": 3.786, "c": 3.512}, "sites": [["V", "2e", 0, 0.5, 0.5], ["Ni", "1a", 0, 0, 0], ["Ru", "1c", 0.5, 0.5, 0]], "relaxed_in": "r²SCAN", "starting_structure": "a calculated one from the Alexandria database"}, "ground_state": {"method": "r²SCAN", "program": "dft", "energy_above_hull_meV_per_atom": 107, "magnetic_order": "antiferromagnetic"}, "notes_on_the_results": {"notes": ["With 2% less and more volume (steps of 0.02 in ln V), and the shape and atoms relaxed, in the same magnetic order, the pressure changes by +4.50 and −4.09 GPa, which is a bulk modulus of 215 GPa. Each 1% of volume changes a by 0.45% and c by 0.09%.", "The integral of the spin density's size, which is 0.36 μB per atom, changes by −19.94% when squeezed and by +18.86% when stretched, so d ln m/d ln V is 9.70.", "The remaining notes are on the crystal's structure and ground state.", "DFT often gives a metal weak moments that the real one lacks, so this one's may not be real."]}, "run_times": {"this_property": ["r²SCAN relaxation in a fixed cell, 6 runs (16 atoms, 448 k-points, spin-polarised): from 34 s (1 step) to 75 s (3 steps) on 16 vCPUs (Intel Xeon), summing to 5.0 min."]}}